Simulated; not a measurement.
{"formula": "Na6CdCl8", "space_group": "Fm-3m", "property": "point defect", "of": {"defect": "Mg on Na's site"}, "method": {"name": "r²SCAN supercell at one k-point, searched from several starting structures in PBEsol, corrected for its size, and set against HSE06's band edges", "program": "VASP 6.6.1, with our DFT code for the band edges and the permittivity, and pydefect 0.10.1 for the correction"}, "notes": ["Charges from +1 to −1 were calculated, in a supercell of 60 atoms whose images lie 11.2 Å apart. There, at one mean-value k-point, away from Γ, VASP relaxed eleven defect structures with PBEsol, and then, with r²SCAN, the best at each charge that the defect held. A relaxation stops, often at its first step in the second functional, once it is predicted to gain under 4 meV more in the first or 8 meV in the second, and that gain is counted. One that runs out of steps may have up to 50 meV left. The size correction (after Kumagai and Oba) uses a static permittivity of 5.4.", "The remaining notes are on the crystal's structure and ground state.", "The gap of a halide in r²SCAN is typically 25 to 35% too narrow, by our tests."], "caution": "Some of these results are doubtful; see the notes after them.", "structure": {"cell": {"a": 11.217}, "sites": [["Na", "24d", 0, 0.25, 0.25], ["Cd", "4a", 0, 0, 0], ["Cl", "8c", 0.25, 0.25, 0.25], ["Cl", "24e", 0.2361, 0, 0]], "relaxed_in": "r²SCAN", "starting_structure": "a calculated one from the Materials Project"}, "values": {"host_band_gap_eV": 5.6, "stable_charges": [1, 0], "further_charges_may_be_stable": true, "transition_levels": [{"charges": "+1/0", "above_valence_band_eV": 4.02, "below_conduction_band_eV": 1.58, "kind": "electron localised at the defect"}], "formation_energy_with_fermi_level_at_valence_band_top_eV": {"+1": -2.94, "0": 1.08, "-1": 6.71}, "formation_energy_with_fermi_level_in_mid_gap_eV": -0.14, "growth_for_these_energies": {"favours_the_defect": "most", "chemical_potentials_from_elements_at_0_K_eV": {"Mg": -2.34, "Na": -2.13}, "in_equilibrium_with": ["elemental Cd", "solid MgCl₂ from the Materials Project", "solid Na₆MgCl₈ from the Materials Project"]}, "unpaired_electrons": {"+1": 0, "0": 1}, "capture_of_a_carrier": {"charge_before": 0, "captures": "hole", "zero_phonon_line_eV": 4.02, "relaxation_energy_eV": 1.65, "mean_phonon_energy_meV": 21, "huang_rhys_factor": 79.0, "classical_barrier_to_nonradiative_capture_eV": 0.85, "emission_peak_if_radiative_eV": 2.37, "emission_width_at_300_K_eV": 0.71}}, "ground_state": {"method": "r²SCAN", "program": "our DFT code", "energy_above_hull_meV_per_atom": 0, "magnetic_order": "none"}, "notes_on_the_results": {"notes": ["Aligned by the mean electrostatic potential, HSE06's valence-band top lies 0.55 eV below r²SCAN's, and its conduction-band bottom 0.19 eV above r²SCAN's, whose gap is 4.86 eV with the supercell's settings. Unless it is said below, a deep level stays put while those edges move, so its depth changes by that edge's shift.", "At the level (+1/0) the electron is localised on a single Cd (one with 6 Cl neighbours). Its energy is taken from the orbital that it fills, in the distorted cell with that orbital empty, since r²SCAN would spread it out, and moves with the conduction-band bottom from r²SCAN to HSE06. It isn't known whether the defect can turn negative, since no starting structure put a second electron into the first one's distortion.", "At a charge of +1, it has 6 Cl at 2.55 Å, where Na had 6 Cl at 2.81 Å. At a charge of 0 the defect has the localised electron. 53% of its orbital is on one Cd, with 40% in all on five Cl nearby. The Cd's 6 bonds to Cl, of 2.62 to 2.73 Å, lengthen by between 0.24 and 0.36 Å.", "At a charge of −1 it or the atoms near it can rearrange, but the best such structure that was found misses being stable by 0.03 eV where it comes nearest: it has 6 Cl at 2.45 to 2.62 Å, where Na had 6 Cl at 2.81 Å, and 3 Cl atoms have moved 0.6 to 0.8 Å off their sites.", "At a charge of 0 the defect can capture a hole from the valence-band top, which frees 4.02 eV. The atoms then move, by 4.9 amu^½ Å in mass-weighted distance, and give 1.65 eV to phonons, so the emission peaks at 2.37 eV. Of that relaxation, 0.37 eV is the correction for the cell's size, mostly for the ions' polarisation beyond it. The motion and its forces are only those within the cell. By the forces that set off that motion, the phonons' mean energy is 21 meV, and so the Huang–Rhys factor is 79. That makes the band 0.44 eV wide at half its height in the cold, and 0.71 eV at 300 K. The two states' parabolas cross 0.85 eV up, which is the classical barrier to capture without light. Any error in HSE06's gap passes into these energies. Stiff modes rule the phonons' mean energy, so the Huang–Rhys factor is a lower bound. The hole is taken from its band's edge, though by this method it first traps itself in this crystal, by 0.76 eV, which would lower the zero-phonon line by as much. In our tests in GaN, this method's emission peaks were 0.15 to 0.9 eV too low.", "By this method an electron also traps itself in the perfect crystal, by 0.87 eV, so no more than the rest of its depth binds it to the defect.", "Cl₂ is taken as no richer than at 1000 K and 1 bar, and all else is at 0 K. With the Fermi level less than 2.94 eV above the valence-band top its energy is below zero, so it would form until it had pushed the Fermi level back.", "Only the nearest neighbours are listed, so longer bonds may be left out. HSE06 often makes so wide a gap too narrow, by a few tenths of an eV or, in the widest, by over 2 eV, so levels may lie further from one edge or both than is given, and one just inside the true gap may be missed. The edges' error also passes into the formation energies of charged states, and of those with a shallow or localised carrier."], "on_the_method": {"known_error": "Twenty donors' levels were 0.15 eV from measured ones on average, but the seven deeper than 0.1 eV were 0.4 off and the worst 1.4; formation energies were 0.5 eV off for Schottky and Frenkel pairs, nearly all in halides, and a like calculation of neutral oxygen vacancies was 0.8 eV off."}}, "run_times": {"this_property": ["Our DFT code, r²SCAN single point (15 atoms, 3×3×3 k-mesh): 8 s on 4 vCPUs (AMD EPYC).", "Our DFT code, HSE06 single point (15 atoms, 16 k-points): 18 s on 16 vCPUs (AMD EPYC).", "Our DFT code, r²SCAN single point with band energies (15 atoms, 4×4×4 k-mesh, bands at 4 k-points): 8 s on 4 vCPUs (AMD EPYC).", "Our DFT code, r²SCAN DFPT Γ-point phonons, permittivity and Born charges with their ground state (15 atoms, 3×3×3 k-mesh, further k-points of its own for the field's response): 25 s on 16 vCPUs (AMD EPYC).", "pydefect, finite-size charge corrections, 14 runs: 2 to 3 s each on 4 vCPUs (AMD EPYC), summing to 39 s.", "Its runs, timed or not, include those on the perfect crystal, and any on an element, but not those behind its hull of competing phases."]}}